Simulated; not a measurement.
{"formula": "Na8SnSi6O18", "space_group": "R-3m", "property": "relaxed structure and formation energy", "method": {"name": "r²SCAN", "program": "dft", "known_error": "On oxides and halides in our tests, it missed measured formation enthalpies by 0.07 eV per atom and volumes by 1% on average. Its competing phases and elements may have used one too. Put on one zero, their energies agreed within 0.13 meV per atom in nine of ten, but about one magnetic run in fifty ended in another state."}, "notes": ["A learned potential took the relaxation's first steps, and DFT finished it. No distortion of lower symmetry was looked for, except any that an order of spins or orbitals brings, so the crystal may be unstable against one.", "The values with spin–orbit coupling rest on a further run, with no atom moved. All the others leave it out.", "The hull is built from a list of measured and predicted phases of these elements, in the same method. Most of those were relaxed by a learned potential and then loosely by DFT, which in a few left the potential's cell as it was.", "A label such as Na1 counts that element's sites, in the structure's order.", "The formation energy is relative to bcc Na, grey Sn, diamond Si and O₂ molecules.", "Our list of phases has no other structure of this formula, so none was compared.", "The gap in r²SCAN is typically 20 to 30% too narrow, by our tests."], "values": {"formation_energy_eV_per_atom": -2.603, "energy_above_hull_meV_per_atom": 0, "cohesive_energy_eV_per_atom": 5.36, "band_gap_eV": 4.87, "gap_is_direct": false, "least_direct_gap_eV": 4.95, "density_g_per_cm3": 3.18, "volume_Å3_per_atom": 12.01, "magnetic_order": "none", "formation_energy_with_spin_orbit_eV_per_atom": -2.602, "band_gap_with_spin_orbit_eV": 4.87, "least_direct_gap_with_spin_orbit_eV": 4.95, "dimensions_of_bonding": 3, "is_polar": false, "nearest_neighbours_Å": {"Si–O": 1.58, "Sn–O": 2.05, "Na–O": 2.25}, "neighbours": {"Na1": "6 O (3 at 2.25 and 3 at 2.47 Å) [NaO₆ octahedron, angles 67 to 100°]", "Na2": "8 O (2 at 2.29, 2 at 2.47 and 4 at 2.70 Å) [NaO₈ hexagonal bipyramid]", "Na3": "8 O (4 at 2.60 and 4 at 2.65 Å) [distorted NaO₈ cube]", "Sn": "6 O at 2.05 Å [SnO₆ octahedron, angles 84 to 96°]", "Si": "4 O (1 at 1.58, 1 at 1.62 and 2 at 1.65 Å) [SiO₄ tetrahedron, angles 104 to 117°]", "O1": "2 Si at 1.65 Å (159° apart) and 3 Na (1 at 2.47 and 2 at 2.65 Å)", "O2": "1 Si at 1.62 Å, 1 Sn at 2.05 Å (Si–O–Sn 140°) and 3 Na (1 at 2.47 and 2 at 2.70 Å)", "O3": "1 Si at 1.58 Å and 4 Na (1 at 2.25, 1 at 2.29 and 2 at 2.60 Å)"}, "shortest_distances_of_other_pairs_Å": {"Na–Si": 3.1, "Na–Na": 3.11, "Na–Sn": 3.21, "Si–Si": 3.25, "Sn–Si": 3.45}, "lowest_mixture_of_other_formulas": [{"formula": "Na2SiO3", "space_group": "Cmc2_1", "share_of_atoms": 0.364, "formation_energy_eV_per_atom": -2.555, "structure_is_from": "the Materials Project"}, {"formula": "Na2SnSi2O7", "space_group": "P-1", "share_of_atoms": 0.364, "formation_energy_eV_per_atom": -2.525, "structure_is_by_analogy": true}, {"formula": "Na2Si2O5", "space_group": "P2_1/c", "share_of_atoms": 0.273, "formation_energy_eV_per_atom": -2.728, "structure_is_from": "the Materials Project"}], "energy_above_that_mixture_meV_per_atom": -12}, "structure": {"cell": {"a": 10.195, "c": 13.205}, "sites": [["Na", "6c", 0, 0, 0.2433], ["Na", "9d", 0.5, 0, 0.5], ["Na", "9e", 0.5, 0, 0], ["Sn", "3a", 0, 0, 0], ["Si", "18h", 0.1522, 0.8478, 0.5692], ["O", "18g", 0.2578, 0, 0.5], ["O", "18h", 0.0894, 0.9106, 0.099], ["O", "18h", 0.1125, 0.8875, 0.6761]], "relaxed_in": "r²SCAN", "before_relaxation": {"source": "a calculated one from the Materials Project", "space_group": "R-3m", "cell": {"a": 10.32, "c": 13.383}, "sites": [["Na", "6c", 0, 0, 0.2449], ["Na", "9d", 0.5, 0, 0.5], ["Na", "9e", 0.5, 0, 0], ["Sn", "3a", 0, 0, 0], ["Si", "18h", 0.152, 0.848, 0.5691], ["O", "18g", 0.2576, 0, 0.5], ["O", "18h", 0.0897, 0.9103, 0.0996], ["O", "18h", 0.1126, 0.8874, 0.6757]]}}, "notes_on_the_results": {"notes": ["Through its 6 O, Na1 shares faces with 3 Na and 1 Sn, edges with 3 Na, and corners with 6 Si. Through its 8 O, Na2 shares faces with 2 Na, edges with 4 Na, 2 Sn and 4 Si, and corners with 4 Na and 2 Si. Through its 8 O, Na3 shares edges with 6 Na and 6 Si, and corners with 8 Na. Through its 6 O, Sn shares faces with 2 Na, edges with 6 Na, and corners with 6 Si. Through its 4 O, Si shares edges with 5 Na, and corners with 3 Na, 1 Sn and 2 Si (Si–O–Si 159°).", "The relaxed crystal is itself among the listed phases, one from the Materials Project, and the Materials Project or the COD lists a sample in its space group.", "No moments survive from a start with parallel spins.", "The band gap is indirect, from the zone-boundary point k = (0, 0, 1.5) to Γ. The least direct gap lies at Γ. Here k is in the reciprocal axes of the conventional cell."]}, "run_times": {"relaxation_and_ground_state": ["The learned potential PET-MAD, first guess at the structure, which DFT may not use (33 atoms): 15 s on 4 vCPUs (Intel Xeon).", "r²SCAN single point, 2 runs (33 atoms, 3×3×3 k-mesh): 12 s and 14 s (spin-polarised) on 4 vCPUs (AMD EPYC).", "r²SCAN single point (33 atoms, 108 k-points): 11 s on 16 vCPUs (AMD EPYC).", "r²SCAN relaxation (33 atoms, 3×3×3 k-mesh, 5 steps): 8 s on 16 vCPUs (AMD EPYC).", "r²SCAN single point with band energies (33 atoms, 3×3×3 k-mesh, bands at 24 k-points): 10 s on 16 vCPUs (AMD EPYC).", "r²SCAN single point with band energies (33 atoms, 3×3×3 k-mesh, bands at 6 k-points): 13 s on 4 vCPUs (AMD EPYC).", "r²SCAN+SOC single point with band energies (33 atoms, 3×3×3 k-mesh, bands at 9 k-points): 20 s on 16 vCPUs (AMD EPYC).", "Together these used 17 vCPU-minutes."]}}